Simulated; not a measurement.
{"formula": "In8GaSn5", "space_group": "I-4", "property": "electric field gradients and quadrupole couplings", "method": {"name": "r²SCAN", "program": "dft", "known_error": "In our tests on 74 crystals, 83 quadrupole couplings of various elements lay typically 10% from the measured ones, and within 25% four times in five, though small ones can be far off."}, "notes": ["The gradients are for atoms at rest. Vzz is the tensor's principal value of largest size. A coupling is the size of eQVzz/h, for the isotope's tabulated quadrupole moment Q (Stone, IAEA, INDC(NDS)-0833, 2021). A site's number counts its element's sites in the structure's order.", "Spin–orbit coupling is left out, which can move the gradients at and beside In and Sn. In our tests it moved some heavy elements' by next to nothing, and Bi's in Bi₂Se₃ by over half.", "The remaining notes are on the crystal's structure and ground state.", "r²SCAN puts grey tin, the reference for Sn, about 0.1 eV per atom too far below white tin, the metal (against the real difference in Mehl et al., arXiv:2010.07168). So a metal's formation energy can be about 0.1 eV too high for each Sn atom, as our fit to measured intermetallics also finds, with a wide scatter. That changes its energy above the hull only where elemental Sn is a competing phase."], "caution": "Some of these results are doubtful; see the notes after them.", "values": {"sites": {"In1": {"Vzz_1e21_V_per_m2": -7.94, "asymmetry": 0.88, "isotope": "115In", "quadrupole_coupling_size_MHz": 148, "highest_NQR_line_MHz": 23.1}, "In2": {"Vzz_1e21_V_per_m2": -5.22, "asymmetry": 0.67, "isotope": "115In", "quadrupole_coupling_size_MHz": 97.5, "highest_NQR_line_MHz": 15.6}, "Ga": {"Vzz_1e21_V_per_m2": -0.59, "asymmetry": 0.0, "Vzz_axis": "along c", "isotope": "69Ga", "quadrupole_coupling_size_MHz": 2.43, "highest_NQR_line_MHz": 1.21}, "Sn1": {"Vzz_1e21_V_per_m2": 6.98, "asymmetry": 0.0}, "Sn2": {"Vzz_1e21_V_per_m2": -3.68, "asymmetry": 0.57}}}, "structure": {"cell": {"a": 9.577, "c": 8.36}, "sites": [["In", "8g", -0.0007, 0.1643, 0.3002], ["In", "8g", 0.1085, 0.2955, 0.9638], ["Ga", "2a", 0, 0, 0], ["Sn", "2c", 0, 0.5, 0.25], ["Sn", "8g", 0.1147, 0.3089, 0.5964]], "relaxed_in": "r²SCAN", "starting_structure": "a calculated one from the Alexandria database"}, "ground_state": {"method": "r²SCAN", "program": "dft", "energy_above_hull_meV_per_atom": 107, "magnetic_order": "none"}, "notes_on_the_results": {"notes": ["At Ga, a coarser mesh of k-points changes the gradient by 14%.", "By Löwdin's projections, Ga's p orbital along the axis of Vzz holds 0.66 electrons, and the two across it 0.64 each on average. These counts move charge from anions to cations, so they compare only between sites with like neighbours, and to about 0.03 electron. In our tests an imbalance of under 0.2 electron followed the gradient poorly.", "At In1, In2, Sn1 and Sn2, a coarser mesh of k-points may change the gradient by up to a quarter, or by 0.04 × 10²¹ V/m² where it is small.", "Where the asymmetry is near 1, Vzz's sign and axis say little.", "The remaining notes are on the crystal's structure and ground state.", "The crystal's relaxation moved far from the starting structure."]}, "run_times": {"this_property": ["r²SCAN single point with electric field gradients, 2 runs (14 atoms): 14 s (256 k-points) and 35 s (500 k-points) on 16 vCPUs.", "r²SCAN single point (14 atoms, 256 k-points): 21 s on 16 vCPUs (AMD EPYC).", "Together these used 19 vCPU-minutes."]}}